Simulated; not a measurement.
{"series": "Guests put into the same voids of amorphous Ru₇₀Ta₃₀, in which only the guest changes", "guest": "Cu", "host": "amorphous Ru₇₀Ta₃₀", "what": "One extra Cu atom, put in turn into each cell's roomiest void and the roomiest that lies 4.5 Å or more from that, and the lowest way that was found out of the place in which it comes to rest. That can be the site of a host atom, which it has pushed away. These are single hops, often uphill or with neighbours moving too, and not a path across the film.", "method": "Plane-wave PAW DFT in our DFT code, in neutral cells at the host's own lattice, with a Gaussian smearing of 0.1 eV and no vibrational terms. r²SCAN relaxed the atoms to about 0.025 eV/Å, and ran climbing-image elastic bands to 0.06, at the one k-point (¼, ¼, ¼) and without the program's default test that a top has only one unstable direction. Its energies are single points with a search for lower electronic states, on a shifted 2×2×2 mesh, with a smooth cutoff centred on 510 eV, and are extrapolated to no smearing. PBEsol and RPBE have the same structures, scaled to the host's volume in that functional, with no relaxation or search of their own, so a very low barrier can come out negative. They start from r²SCAN's state, or for a foreign guest from V to Ni afresh, with a moment on it.", "search": "The learned potential PET-MAD-S 1.6 let the guest fall, up to six times, to any lower state that it found within 2 Å or behind a barrier under 0.3 eV. It then pulled it in up to 16 directions until it rested in a well 2 Å or more away, and relaxed up to six of those paths. r²SCAN ran up to four of the lowest. From r²SCAN's start, the learned potential PET-MAD then made bands to up to 32 points around the guest, and r²SCAN ran up to three of the lowest. Where r²SCAN met a lower start, both searches proposed again from there, for up to six rounds in all. r²SCAN's lowest band from the last start that moves the guest 1.8 Å or more is given, with any that ends in a well preferred.", "definitions": "The solution energy is the cell's with the guest, less the host's and that of an atom of the guest's element. Where the host relaxed to a lower state once the guest was taken out, that state is the reference (host_settled_by_eV). The barrier is the path's top over its start, and the top over the element is the sum of those two. Any settling of the glass along the path counts in its top and end. An element's reference is its crystal, relaxed in each functional: face-centred cubic Cu. A rate is (kT/h) exp(−barrier/kT), with that prefactor assumed, for a guest that is already at the start. It ignores the hop back, and so is no rate of diffusion. Neighbours lie within 0.45 Å of the sum of the two covalent radii. Charges and volumes are Bader's, and are null where the program warned of unstable basins at or beside the guest, and for Be, whose charges proved erratic. Moments are Hirshfeld's, and in a host that is otherwise no magnet a small one on the cell alone may be an artefact. atoms_near lists those within 3.6 Å of the guest, by their x, y and z from it in Å. band is at the one k-point, and gives each image's distance of the guest from its start in Å, and its energy in eV. Of the other bands, an unfinished one was usually stopped as too high, so its top is no saddle, and one to no well ends under 0.05 eV below its top. band's_warnings are the program's own codes. estimated_change_at_a_relaxed_volume_eV comes from the pressures and the bulk modulus, and isn't included in any value.", "lab_check": "This missed its check. In 16 scored cases in glasses of metals alone, the main method's mean barrier was on average 48% from the measured activation energy of diffusion (Hahn et al., 1987; Dörner and Mehrer, 1991; Sharma et al., 1994; Faupel et al., 2003; Rigoni et al., 2024), and too low in all, where our mark was 20%. So these single hops' barriers and rates shouldn't be taken for those of long-range diffusion. Changes between guests in one glass were off by a mean of 0.18 eV, or 65% of their measured size, and 8 of the 8 over 0.3 eV had the right sign. Ag's mean barrier in CuZr was 32% over a doubtful measurement that we had set aside beforehand. No solution energy was checked.", "known_errors": "Sites differ, so in nitrides and carbides a case's mean solution energy has a standard error of about 0.24 eV (34% of its typical size), and its mean barrier one of 0.23 eV (18%). In other hosts those are 0.16 eV (26%) and 0.18 eV (16%). A missed path leaves a barrier too high, and a missed site leaves a solution energy too high and usually its barrier too low. A settling of the glass that no run exposed counts as binding, and leaves a solution energy too low. The later rounds of the search lowered the first round's top by over 0.1 eV in 161 of 791 voids. In 5% of hops the motion across the top is chiefly the host's, so the barrier of the guest's own step may differ. In 15 cases, a search twice as hard from another seed moved 90 solution energies by a mean of 0.24 eV (31% of their mean size): 22 down and 14 up by over 0.1 eV, and at worst by 2.0. It moved 88 barriers by a mean of 0.29 eV (22% of their mean size): 22 down and 24 up by over 0.1 eV, and at worst by 2.5. It moved those 15 cases' mean barriers by a mean of 0.16 eV (12% of their mean size). Going from the one k-point to the mesh moved 1309 barriers of voids and vacancies by a mean of 0.05 eV (5% of their mean size), and a 3×3×3 mesh then moved 16 voids' barriers by a mean of 0.02 eV (1% of their mean size). VASP's r²SCAN, on the same structures, differed from 23 barriers by a mean of 0.005 eV (0.5% of their mean size). The test of a top's order left 13 voids' barriers unchanged, 12 of them in metallic glasses. Three more, in trial cells of nitrides, gave no comparison, as the repeat found a lower start. No larger cell was tried.", "the_host": {"cells": "3 periodic cells with no surface, chosen from four or five for a low energy and no strong Bragg peak, though so small a cell can be partly ordered or demixed. Learned potentials quenched them from the melt (NEP89, under 1 GPa, at about 100 K/ps; PET-MAD-S 1.6 at about 60 K/ps). The learned PET-MAD-S 1.6 annealed each briefly and kept whichever of 460 or more local disturbances, swaps of unlike atoms among them, lowered it, and r²SCAN relaxed it to about zero stress. Such a glass can still settle further, and a deposited film can be more porous, less pure or crystalline.", "atoms_in_a_cell": {"Ru": 70, "Ta": 30}, "in_r²SCAN_without_spin": {"density_g_cm3": 13.65, "one_cell's_rough_bulk_modulus_GPa": 280, "states_at_the_Fermi_level_per_eV_and_atom": 0.82, "mean_Bader_charges_e": {"Ru": -0.55, "Ta": 1.28}}}, "over_the_voids": {"solution_energy_eV": {"count": 6, "mean": {"r²SCAN": 0.41, "PBEsol": 0.32, "RPBE": 0.39}, "r²SCAN's_range": [-0.47, 1.12], "r²SCAN's_standard_error": 0.28, "methods'_agreement_beyond_0.05_eV": {"on_each_member's_sign": {"agree": 6, "disagree": 0}, "on_each_pair's_order": {"agree": 15, "disagree": 0}}}, "barrier_eV": {"count": 6, "mean": {"r²SCAN": 1.37, "PBEsol": 1.43, "RPBE": 1.3}, "r²SCAN's_range": [2.17], "r²SCAN's_standard_error": 0.26, "methods'_agreement_beyond_0.05_eV": {"on_each_member's_sign": {"agree": 6, "disagree": 0}, "on_each_pair's_order": {"agree": 14, "disagree": 0, "too_close_to_tell": 1}}}, "top_over_the_element_eV": {"count": 6, "mean": {"r²SCAN": 1.77, "PBEsol": 1.76, "RPBE": 1.68}, "r²SCAN's_range": [2.51], "r²SCAN's_standard_error": 0.26, "methods'_agreement_beyond_0.05_eV": {"on_each_member's_sign": {"agree": 6, "disagree": 0}, "on_each_pair's_order": {"agree": 14, "disagree": 0, "too_close_to_tell": 1}}}}, "voids": [{"cell": 1, "took_the_site_of_a_host_atom": "Ru", "solution_energy_eV": {"r²SCAN": 0.97, "PBEsol": 0.95, "RPBE": 0.93}, "barrier_eV": {"r²SCAN": 0.9, "PBEsol": 0.82, "RPBE": 0.78}, "top_over_the_element_eV": {"r²SCAN": 1.87, "PBEsol": 1.77, "RPBE": 1.72}, "end_over_start_eV": {"PBEsol": 0.76, "RPBE": 0.73}, "log10_of_the_hop's_rate_per_s": {"100 °C": {"r²SCAN": 0.8, "PBEsol": 1.9, "RPBE": 2.3, "spread": 1.5}, "400 °C": {"r²SCAN": 6.4, "PBEsol": 7.0, "RPBE": 7.3, "spread": 0.9}}, "in_r²SCAN": {"start's_distance_from_the_void_Å": 1.4, "at_the_start": {"neighbours": {"Ru": {"count": 6, "shortest_Å": 2.45, "mean_Å": 2.77}, "Ta": {"count": 5, "shortest_Å": 2.49, "mean_Å": 2.7}}, "charge_e": -0.45, "volume_Å³": 12.7, "moment_μB": 0.0}, "host_atoms_displaced_over_1_Å_at_the_start": {"Ru": 1}, "rise_in_the_cell's_pressure_on_insertion_GPa": 2.02, "estimated_change_at_a_relaxed_volume_eV": {"solution_energy": -0.07, "barrier": -0.04}, "at_the_top": {"neighbours": {"Ru": {"count": 4, "shortest_Å": 2.41, "mean_Å": 2.5}, "Ta": {"count": 4, "shortest_Å": 2.38, "mean_Å": 2.71}}, "charge_e": -0.38, "volume_Å³": 12.7, "moment_μB": 0.0}, "moving_most_across_the_top": "the guest", "at_the_end": {"neighbours": {"Ru": {"count": 5, "shortest_Å": 2.37, "mean_Å": 2.61}, "Ta": {"count": 3, "shortest_Å": 2.46, "mean_Å": 2.5}}, "charge_e": -0.43, "volume_Å³": 12.6, "moment_μB": 0.0}, "jump_Å": 3.06, "neighbours_left_behind": 8, "other_atoms_that_moved_over_1_Å": ["Ru 1.4", "Ru 1.3", "Ta 1.2", "Ru 1.1"], "band": [[0.0, 0.0], [0.3, 0.27], [0.6, 0.43], [1.0, 0.47], [1.4, 0.35], [1.4, 0.6], [1.5, 0.64], [1.5, 0.54], [1.9, 0.77], [2.5], [3.1, 1.06]], "other_bands'_tops_eV": ["1.78 (unfinished)", "2.02 (unfinished)", "2.00 (unfinished)"], "moved_with_spin": false, "rise_in_the_cell's_pressure_from_start_to_top_GPa": 0.55}}, {"cell": 1, "took_the_site_of_a_host_atom": "Ru", "solution_energy_eV": {"r²SCAN": 1.12, "PBEsol": 1.14, "RPBE": 1.03}, "barrier_eV": {"r²SCAN": 1.39, "PBEsol": 1.42, "RPBE": 1.33}, "top_over_the_element_eV": {"r²SCAN": 2.51, "PBEsol": 2.56, "RPBE": 2.36}, "end_over_start_eV": {"r²SCAN": 0.93, "PBEsol": 0.93}, "log10_of_the_hop's_rate_per_s": {"100 °C": {"r²SCAN": -5.9, "PBEsol": -6.3, "RPBE": -5.0, "spread": 1.3}, "400 °C": {"r²SCAN": 2.7, "PBEsol": 2.5, "RPBE": 3.2, "spread": 0.7}}, "in_r²SCAN": {"start's_distance_from_the_void_Å": 2.1, "at_the_start": {"neighbours": {"Ru": {"count": 7, "shortest_Å": 2.6, "mean_Å": 2.79}, "Ta": {"count": 4, "shortest_Å": 2.57, "mean_Å": 2.74}}, "charge_e": -0.31, "volume_Å³": 12.9, "moment_μB": 0.0, "atoms_near": "Ta -0.62 -1.82 -1.71; Ru 0.61 1.19 2.24; Ru 0.99 -1.40 2.02; Ru -1.76 1.70 1.13; Ru -0.69 1.15 -2.34; Ta 0.46 2.68 -0.12; Ru -1.92 -1.84 0.71; Ta 2.63 0.38 0.85; Ta 1.88 0.62 -2.13; Ru -2.87 -0.03 -0.89; Ru 2.00 -1.87 -1.46; Ru 0.72 -3.25 0.32; Ru -1.20 -0.66 3.05"}, "host_atoms_displaced_over_1_Å_at_the_start": {"Ru": 2, "Ta": 1}, "rise_in_the_cell's_pressure_on_insertion_GPa": 2.31, "estimated_change_at_a_relaxed_volume_eV": {"solution_energy": -0.09, "barrier": -0.04}, "at_the_top": {"neighbours": {"Ru": {"count": 7, "shortest_Å": 2.53, "mean_Å": 2.67}, "Ta": {"count": 5, "shortest_Å": 2.62, "mean_Å": 2.99}}, "charge_e": -0.25, "volume_Å³": 12.6, "moment_μB": 0.0}, "moving_most_across_the_top": "Ru, 2.6 Å from the guest", "at_the_end": {"neighbours": {"Ru": {"count": 6, "shortest_Å": 2.53, "mean_Å": 2.81}, "Ta": {"count": 5, "shortest_Å": 2.64, "mean_Å": 2.83}}, "charge_e": -0.27, "volume_Å³": 12.9, "moment_μB": 0.0}, "jump_Å": 2.35, "neighbours_left_behind": 5, "other_atoms_that_moved_over_1_Å": ["Ru 2.1", "Ta 1.8", "Ta 1.7", "Ru 1.7"], "band": [[0.0, 0.0], [0.1, 0.06], [0.1, 0.19], [0.3, 0.71], [0.8, 1.1], [1.3, 1.41], [1.5, 1.34], [1.6, 1.12], [1.9, 1.06], [2.1, 0.9], [2.4, 0.8]], "other_bands'_tops_eV": ["1.86 (unfinished)", "1.89 (unfinished)", "2.22 (unfinished)"], "moved_with_spin": false, "rise_in_the_cell's_pressure_from_start_to_top_GPa": 0.46}}, {"cell": 2, "solution_energy_eV": {"r²SCAN": -0.29, "PBEsol": -0.41, "RPBE": -0.23}, "barrier_eV": {"r²SCAN": 1.97, "PBEsol": 2.08, "RPBE": 1.82}, "top_over_the_element_eV": {"r²SCAN": 1.68, "PBEsol": 1.66, "RPBE": 1.59}, "end_over_start_eV": {"r²SCAN": 1.74, "PBEsol": 1.89, "RPBE": 1.62}, "log10_of_the_hop's_rate_per_s": {"100 °C": {"r²SCAN": -13.7, "PBEsol": -15.1, "RPBE": -11.7, "spread": 3.4}, "400 °C": {"r²SCAN": -1.6, "PBEsol": -2.4, "RPBE": -0.5, "spread": 1.9}}, "in_r²SCAN": {"start's_distance_from_the_void_Å": 0.6, "at_the_start": {"neighbours": {"Ru": {"count": 6, "shortest_Å": 2.51, "mean_Å": 2.64}, "Ta": {"count": 5, "shortest_Å": 2.47, "mean_Å": 2.76}}, "charge_e": -0.45, "volume_Å³": 12.1, "moment_μB": 0.0, "atoms_near": "Ta 1.76 0.26 1.71; Ru -1.68 0.82 -1.68; Ru -2.35 0.60 0.88; Ru 0.68 -2.46 0.40; Ta -1.51 -1.96 -0.77; Ru 0.50 -1.20 -2.25; Ru 0.02 2.61 0.06; Ta 1.90 1.40 -1.22; Ta -1.00 -1.41 2.15; Ru 2.69 -1.12 -0.59; Ta -0.72 2.15 2.43"}, "host_atoms_displaced_over_1_Å_at_the_start": {}, "rise_in_the_cell's_pressure_on_insertion_GPa": 1.6, "estimated_change_at_a_relaxed_volume_eV": {"solution_energy": -0.05, "barrier": -0.08}, "at_the_top": {"neighbours": {"Ru": {"count": 5, "shortest_Å": 2.39, "mean_Å": 2.58}, "Ta": {"count": 5, "shortest_Å": 2.57, "mean_Å": 2.88}}, "charge_e": -0.32, "volume_Å³": 12.6, "moment_μB": 0.0}, "moving_most_across_the_top": "the guest", "at_the_end": {"neighbours": {"Ru": {"count": 5, "shortest_Å": 2.46, "mean_Å": 2.58}, "Ta": {"count": 5, "shortest_Å": 2.45, "mean_Å": 2.71}}, "charge_e": -0.41, "volume_Å³": 12.2, "moment_μB": 0.0}, "jump_Å": 2.01, "neighbours_left_behind": 5, "other_atoms_that_moved_over_1_Å": ["Ta 1.7"], "band": [[0.0, 0.0], [0.1, 0.19], [0.3, 0.9], [0.6, 1.58], [1.92], [1.8, 1.82], [2.0, 1.74]], "other_bands'_tops_eV": ["2.37 (unfinished)", "2.38 (unfinished)", "2.71 (unfinished)", "3.14 (unfinished)", "3.15 (unfinished)"], "moved_with_spin": false, "rise_in_the_cell's_pressure_from_start_to_top_GPa": 1.12}}, {"cell": 2, "took_the_site_of_a_host_atom": "Ru", "solution_energy_eV": {"r²SCAN": 0.28, "PBEsol": 0.17, "RPBE": 0.24}, "barrier_eV": {"r²SCAN": 2.17, "PBEsol": 2.3, "RPBE": 2.12}, "top_over_the_element_eV": {"r²SCAN": 2.44, "PBEsol": 2.47, "RPBE": 2.36}, "end_over_start_eV": {"r²SCAN": 0.02, "PBEsol": -0.01, "RPBE": 0.05}, "log10_of_the_hop's_rate_per_s": {"100 °C": {"r²SCAN": -16.4, "PBEsol": -18.2, "RPBE": -15.7, "spread": 2.5}, "400 °C": {"r²SCAN": -3.1, "PBEsol": -4.1, "RPBE": -2.7, "spread": 1.4}}, "in_r²SCAN": {"start's_distance_from_the_void_Å": 1.7, "at_the_start": {"neighbours": {"Ru": {"count": 9, "shortest_Å": 2.43, "mean_Å": 2.73}, "Ta": {"count": 3, "shortest_Å": 2.7, "mean_Å": 2.87}}, "charge_e": -0.11, "volume_Å³": 11.8, "moment_μB": 0.0}, "host_atoms_displaced_over_1_Å_at_the_start": {"Ru": 2}, "rise_in_the_cell's_pressure_on_insertion_GPa": 1.87, "estimated_change_at_a_relaxed_volume_eV": {"solution_energy": -0.06, "barrier": -0.04}, "at_the_top": {"neighbours": {"Ru": {"count": 8, "shortest_Å": 2.24, "mean_Å": 2.63}, "Ta": {"count": 2, "shortest_Å": 2.72, "mean_Å": 2.85}}, "charge_e": -0.09, "volume_Å³": 11.3, "moment_μB": 0.0, "atoms_near": "Ru -1.68 0.68 -1.33; Ru 0.39 -0.34 2.25; Ru 2.32 0.39 -0.49; Ru 1.22 -2.19 0.45; Ru -2.11 -1.58 -0.30; Ru 1.12 2.23 1.07; Ta 0.75 -1.72 -1.97; Ru -2.39 0.05 1.75; Ta 0.85 2.43 -1.51; Ru 0.22 0.58 -3.15; Ru -1.21 3.08 0.06; Ru -1.02 -2.69 1.73"}, "moving_most_across_the_top": "Ru, 2.2 Å from the guest", "at_the_end": {"neighbours": {"Ru": {"count": 6, "shortest_Å": 2.57, "mean_Å": 2.68}, "Ta": {"count": 5, "shortest_Å": 2.49, "mean_Å": 2.77}}, "charge_e": -0.36, "volume_Å³": 12.4, "moment_μB": 0.0}, "jump_Å": 2.62, "neighbours_left_behind": 7, "other_atoms_that_moved_over_1_Å": ["Ru 2.6"], "band": [[0.0, 0.0], [0.5, 0.68], [1.1, 0.81], [1.0, 1.49], [1.4, 2.2], [1.5, 1.88], [1.8, 1.85], [1.6, 1.31], [1.4, 0.98], [2.0, 0.6], [2.6, 0.02]], "other_bands'_tops_eV": ["2.57", "2.90", "2.46 (unfinished)", "3.22 (unfinished)"], "moved_with_spin": false, "rise_in_the_cell's_pressure_from_start_to_top_GPa": 0.59}}, {"cell": 3, "solution_energy_eV": {"PBEsol": 0.66, "RPBE": 0.75}, "barrier_eV": {"PBEsol": 0.45, "RPBE": 0.38}, "top_over_the_element_eV": {"PBEsol": 1.12, "RPBE": 1.13}, "end_over_start_eV": {"PBEsol": -0.1, "RPBE": -0.06}, "log10_of_the_hop's_rate_per_s": {"100 °C": {"r²SCAN": 7.1, "PBEsol": 6.8, "RPBE": 7.8, "spread": 1.0}, "400 °C": {"r²SCAN": 9.9, "PBEsol": 9.8, "RPBE": 10.3, "spread": 0.5}}, "in_r²SCAN": {"start's_distance_from_the_void_Å": 2.2, "at_the_start": {"neighbours": {"Ru": {"count": 8, "shortest_Å": 2.44, "mean_Å": 2.64}, "Ta": {"count": 3, "shortest_Å": 2.63, "mean_Å": 2.74}}, "charge_e": -0.23, "volume_Å³": 11.7, "moment_μB": 0.0, "atoms_near": "Ru -0.09 -1.15 -2.15; Ru -0.09 0.33 2.46; Ru 2.10 -0.42 -1.31; Ru -2.04 0.38 -1.48; Ru -1.90 -1.16 1.29; Ta -1.80 1.78 0.69; Ru 1.02 2.25 0.99; Ta 2.34 -0.21 1.26; Ru 1.07 -2.69 -0.20; Ta 0.44 2.36 -1.69; Ru 0.45 -2.17 2.07"}, "host_atoms_displaced_over_1_Å_at_the_start": {"Ru": 6, "Ta": 3}, "rise_in_the_cell's_pressure_on_insertion_GPa": 2.25, "estimated_change_at_a_relaxed_volume_eV": {"solution_energy": -0.09, "barrier": 0.0}, "at_the_top": {"neighbours": {"Ru": {"count": 8, "shortest_Å": 2.4, "mean_Å": 2.56}, "Ta": {"count": 2, "shortest_Å": 2.81, "mean_Å": 2.9}}, "charge_e": -0.07, "volume_Å³": 11.1, "moment_μB": 0.0}, "moving_most_across_the_top": "Ru, 2.7 Å from the guest", "at_the_end": {"neighbours": {"Ru": {"count": 9, "shortest_Å": 2.44, "mean_Å": 2.61}, "Ta": {"count": 2, "shortest_Å": 2.63, "mean_Å": 2.88}}, "charge_e": -0.05, "volume_Å³": 11.0, "moment_μB": 0.0}, "jump_Å": 2.52, "neighbours_left_behind": 5, "other_atoms_that_moved_over_1_Å": ["Ru 2.3", "Ru 1.7"], "band": [[0.0, 0.0], [0.3, 0.04], [0.5, 0.16], [0.9, 0.04], [1.3, 0.26], [1.7, 0.22], [2.0, 0.44], [2.2, 0.36], [2.5, 0.1], [2.6, -0.01], [2.5, -0.07]], "other_bands'_tops_eV": ["1.34 (unfinished)", "1.62 (unfinished)", "1.67 (unfinished)"], "moved_with_spin": false, "rise_in_the_cell's_pressure_from_start_to_top_GPa": 0.04}}, {"cell": 3, "solution_energy_eV": {"r²SCAN": -0.47, "PBEsol": -0.57, "RPBE": -0.4}, "end_over_start_eV": {"PBEsol": 0.25, "RPBE": 0.18}, "log10_of_the_hop's_rate_per_s": {"100 °C": {"r²SCAN": -5.4, "PBEsol": -8.0, "RPBE": -5.3, "spread": 2.7}, "400 °C": {"r²SCAN": 3.0, "PBEsol": 1.6, "RPBE": 3.1, "spread": 1.5}}, "host_settled_by_eV": {"r²SCAN": 0.26}, "in_r²SCAN": {"start's_distance_from_the_void_Å": 0.6, "at_the_start": {"neighbours": {"Ru": {"count": 5, "shortest_Å": 2.48, "mean_Å": 2.53}, "Ta": {"count": 4, "shortest_Å": 2.54, "mean_Å": 2.69}}, "charge_e": -0.37, "volume_Å³": 12.1, "moment_μB": 0.0, "atoms_near": "Ru -0.01 2.03 1.42; Ru 1.18 -0.84 -2.02; Ru 2.26 1.01 0.55; Ta -1.68 0.50 -1.84; Ru 1.05 -2.32 0.26; Ru -2.07 0.20 1.56; Ta -1.75 -1.95 -0.35; Ta 0.51 -0.57 2.53; Ta 0.43 2.70 -1.08; Ru -2.26 2.52 -0.24; Ru -0.97 -2.63 2.08; Ru 0.33 1.50 -3.25"}, "host_atoms_displaced_over_1_Å_at_the_start": {"Ru": 6}, "rise_in_the_cell's_pressure_on_insertion_GPa": 1.32, "estimated_change_at_a_relaxed_volume_eV": {"solution_energy": -0.03, "barrier": -0.05}, "at_the_top": {"neighbours": {"Ru": {"count": 7, "shortest_Å": 2.45, "mean_Å": 2.53}, "Ta": {"count": 4, "shortest_Å": 2.62, "mean_Å": 2.96}}, "charge_e": -0.18, "volume_Å³": 11.3, "moment_μB": 0.0, "atoms_near": "Ru 2.42 -0.04 0.35; Ru -1.76 1.28 1.20; Ru -1.69 -1.77 0.52; Ru 1.43 -1.62 -1.27; Ru -1.93 0.90 -1.39; Ru -0.20 -0.42 2.53; Ta 0.90 1.03 -2.23; Ru -0.21 2.64 -0.37; Ta 1.00 -2.41 1.37; Ta 0.68 2.15 2.15; Ta -1.07 -1.22 -2.70; Ru 2.24 2.39 0.06"}, "moving_most_across_the_top": "Ru, 2.4 Å from the guest", "at_the_end": {"neighbours": {"Ru": {"count": 8, "shortest_Å": 2.5, "mean_Å": 2.69}, "Ta": {"count": 3, "shortest_Å": 2.64, "mean_Å": 2.72}}, "charge_e": -0.18, "volume_Å³": 11.6, "moment_μB": 0.0}, "jump_Å": 2.67, "neighbours_left_behind": 4, "other_atoms_that_moved_over_1_Å": ["Ru 2.8", "Ru 2.7"], "band": [[0.0, 0.0], [0.2, 0.27], [0.6, 0.7], [1.3, 1.03], [1.8, 1.01], [2.0, 1.1], [2.2, 1.29], [2.4, 1.05], [2.5, 0.38], [2.6, 0.34], [2.7, 0.12]], "other_bands'_tops_eV": ["2.01 (unfinished)", "2.36 (unfinished)", "2.39 (unfinished)", "2.54 (unfinished)", "2.60 (unfinished)"], "moved_with_spin": false, "rise_in_the_cell's_pressure_from_start_to_top_GPa": 0.83}}], "run_times": ["a search for paths on the learned potential PET-MAD-S 1.6 (101 atoms): 2,376 s on 16 vCPUs (Intel Xeon).", "r²SCAN relaxations and elastic bands in our DFT code, for a guest in a void, 12 runs (101 atoms): 53 to 133 s each on one H200.", "searches for saddles and their ends with the learned potential PET-MAD, and not DFT, 6 runs (101 atoms): 2,036 to 4,432 s each on 16 vCPUs (AMD EPYC).", "searches for lower electronic states, and single points in r²SCAN, PBEsol and RPBE, in our DFT code, 9 runs (100 to 101 atoms): 44 to 156 s each on one H200.", "r²SCAN relaxation of an element's crystal in our DFT code (1 atoms): 9 s on 8 vCPUs (AMD EPYC).", "PBEsol relaxation of an element's crystal in our DFT code (1 atoms): 7 s on 8 vCPUs (AMD EPYC).", "RPBE relaxation of an element's crystal in our DFT code (1 atoms): 8 s on 8 vCPUs (AMD EPYC).", "searches for lower electronic states, and single points in r²SCAN, PBEsol and RPBE, in our DFT code (100 atoms): 60 s on one H100."]}